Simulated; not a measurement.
{"formula": "Ru2HfSi", "space_group": "Fm-3m", "property": "band gap", "method": {"name": "HSE06, without phonons or spin–orbit coupling, but for the values that name the coupling", "program": "dft"}, "notes": ["The change that spin–orbit coupling makes to the gap is from HSE06 made self-consistent with it."], "values": {"band_gap_eV": 0.84, "gap_type": "indirect", "valence_top_at": "Γ", "conduction_bottom_at": "X", "least_direct_gap_eV": 0.91, "least_direct_gap_at": "Γ", "band_gap_with_spin_orbit_eV": 0.8, "least_direct_gap_with_spin_orbit_eV": 0.86}, "structure": {"cell": {"a": 6.146}, "sites": [["Ru", "8c", 0.25, 0.25, 0.25], ["Hf", "4a", 0, 0, 0], ["Si", "4b", 0.5, 0.5, 0.5]], "relaxed_in": "r²SCAN", "starting_structure": "a calculated one from the Open Quantum Materials Database"}, "ground_state": {"method": "r²SCAN", "program": "dft", "energy_above_hull_meV_per_atom": 0, "band_gap_eV": 0.33, "band_gap_with_spin_orbit_eV": 0.29, "magnetic_order": "none"}, "notes_on_the_results": {"on_the_method": {"known_error": "In our tests on 13 compounds of Ru, Rh or Os without moments, to which it gave under 2.3 eV, HSE06's gap was always wider than the measured one, by 0.35 eV on average."}}, "run_times": {"this_property": ["HSE06 single point, 2 runs (4 atoms): 5 s (4×4×4 k-mesh) and 7 s (6×6×6 k-mesh) on 16 vCPUs (AMD EPYC).", "HSE06+SOC single point (4 atoms, 4×4×4 k-mesh): 15 s on 16 vCPUs (AMD EPYC).", "Together these used 7.2 vCPU-minutes."]}}